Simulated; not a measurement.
{"formula": "Sc5NiIn4", "space_group": "P4/mmm", "property": "magnetic ground state among collinear orders", "method": {"name": "r²SCAN", "program": "dft", "known_error": "On metals with no moment on V to Ni or in an f shell in our tests, it told rightly whether a magnet has a net moment or is an antiferromagnet in 4 of 7, gave moments to 7 of 18 that have no magnetic order, and made weak magnets' moments several times too large. Its competing phases and elements may have used any of our builds. Put on one zero, their energies agreed within 0.13 meV per atom in nine of ten, but about one magnetic run in fifty ended in another state."}, "notes": ["The moments are spins alone, and a site's is that within a sphere whose radius is about 0.4 of its atom's shortest bond.", "A label such as Sc1 counts that element's sites, in the structure's order.", "The polarisation is averaged over about 0.1 eV.", "r²SCAN can give a metal moments that are too large, or that the real one lacks, and can choose the wrong order."], "caution": "Some of these results are doubtful; see the notes after them.", "structure": {"cell": {"a": 3.199, "c": 20.492}, "sites": [["Sc", "1a", 0, 0, 0], ["Sc", "2g", 0, 0, 0.2129], ["Sc", "2g", 0, 0, 0.4258], ["Ni", "1d", 0.5, 0.5, 0.5], ["In", "2h", 0.5, 0.5, 0.1063], ["In", "2h", 0.5, 0.5, 0.318]], "relaxed_in": "r²SCAN", "starting_structure": "a calculated one from the Alexandria database"}, "values": {"magnetic_order": "ferrimagnetic", "kind_of_order_is_decided_in_this_method": false, "net_moment_μB_per_formula_unit": 0.47, "magnetisation_T": 0.026, "site_moments_μB": {"Sc1": -0.4, "Sc2": 0.39}, "spin_polarisation_at_fermi_level_percent": 11, "list_of_orders": [{"order": "spins opposed in none of the Sc1–Sc1 pairs at 3.20 Å, all of the Sc1–Sc2 pairs at 4.35 Å and all of the Sc2–Sc2 pairs at 11.72 Å", "energy_meV_per_magnetic_atom": -4.0}, {"order": "the ground state's order (spins opposed in none of the Sc1–Sc1 pairs at 3.20 Å, all of the Sc1–Sc2 pairs at 4.35 Å and none of the Sc2–Sc2 pairs at 11.72 Å)", "energy_meV_per_magnetic_atom": -3.5}, {"order": "spins opposed in none of the Sc1–Sc1 pairs at 3.20 Å, half of the Sc1–Sc2 pairs at 4.35 Å and all of the Sc2–Sc2 pairs at 11.72 Å", "energy_meV_per_magnetic_atom": -0.8}, {"order": "parallel spins", "energy_meV_per_magnetic_atom": 0}]}, "ground_state": {"method": "r²SCAN", "program": "dft", "energy_above_hull_meV_per_atom": 28}, "notes_on_the_results": {"notes": ["By their coarse meshes of k-points, the list's energies can be several meV off.", "The magnetic order is undecided, since the lowest states are too close to rank with confidence. One of them has opposed spins and no net moment, and the values are for another. Spins are parallel out to 3.20 Å, and opposed in all of the Sc1–Sc2 pairs at 4.36 Å and in none of the Sc1–Sc1 pairs at 4.52 Å.", "This is the lowest state found from 15 collinear starts. The list's distances and energies, per magnetic atom, are from rougher runs with fewer k-points, on the structure relaxed from parallel spins. With the two compared states relaxed and with the full k-points, this state lies 3.6 meV per magnetic atom below parallel spins. The order that is lowest in the list ends 0.2 meV per magnetic atom above this one. The list leaves out further states, from −0.6 up. The atoms that count as magnetic here are 3/5 of the Sc."]}}